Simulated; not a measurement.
{"formula": "C10H16Br4Se", "space_group": "C2/c", "property": "Bader charges", "method": {"name": "r²SCAN+rVV10, with Bader's analysis of the density", "program": "our DFT code", "known_error": "In our tests on over 100 crystals, our DFT code's and VASP's mean charges of an element differed by 0.01 e in the median, and by about 0.3 e at most, in perchlorates, where our DFT code's match a calculation with all the electrons."}, "notes": ["Sites are numbered by element in the order of the structure's list, and are given only where an element's atoms differ by 0.05 e or more.", "A Bader charge is not an oxidation state: in a salt it's usually smaller, and in an alloy it also counts how the atoms share the space.", "Our own script averages the atoms' charges, and gives any maximum of the density on a bond between two like atoms of a non-metal or metalloid to those atoms.", "The remaining notes are on the crystal's structure and ground state.", "In a crystal of molecules, the gap in r²SCAN+rVV10 was typically 35 to 45% narrower than by G₀W₀ in our tests."], "values": {"mean_charges_e": {"C": -0.03, "H": 0.05, "Se": 0.67, "Br": -0.29}, "charges_of_unlike_sites_e": {"C1": -0.16, "C2": 0.01, "C3": -0.02, "C4": 0.02, "C5": 0.01, "H1": 0.1, "H2": 0.02, "H3": 0.04, "H4": 0.04, "H5": 0.08, "H6": 0.03, "H7": 0.03, "H8": 0.04, "Br1": -0.16, "Br2": -0.42}, "mean_basin_volumes_Å3": {"C": 8.3, "H": 6.3, "Se": 19.1, "Br": 36.5}}, "structure": {"cell": {"a": 20.796, "b": 6.012, "c": 15.152, "beta": 132.64}, "sites": [["C", "8f", 0.0546, 0.0056, 0.2159], ["C", "8f", 0.0979, 0.215, 0.2957], ["C", "8f", 0.1263, 0.1098, 0.7303], ["C", "8f", 0.1806, 0.0823, 0.246], ["C", "8f", 0.1892, 0.2243, 0.3374], ["H", "8f", -0.0006, 0.0465, 0.1221], ["H", "8f", 0.0585, 0.3586, 0.2401], ["H", "8f", 0.1024, 0.2123, 0.3717], ["H", "8f", 0.1445, 0.1708, 0.161], ["H", "8f", 0.1661, 0.2175, 0.8091], ["H", "8f", 0.2101, 0.3942, 0.3428], ["H", "8f", 0.2377, 0.1493, 0.4262], ["H", "8f", 0.2431, 0.027, 0.2773], ["Se", "4e", 0, 0.7926, 0.25], ["Br", "8f", 0.0801, 0.3087, 0.5958], ["Br", "8f", 0.1419, 0.236, 0.9708]], "relaxed_in": "r²SCAN+rVV10", "starting_structure": "a measured one from the Crystallography Open Database"}, "ground_state": {"method": "r²SCAN+rVV10", "program": "our DFT code", "energy_above_hull_meV_per_atom": 65, "magnetic_order": "none"}, "run_times": {"this_property": ["Our DFT code, r²SCAN+rVV10 single point with Bader charges (62 atoms, 72 k-points): 33 s on 16 vCPUs (AMD EPYC)."]}}